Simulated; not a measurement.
{"formula": "CoPtZn2", "space_group": "P4/mmm", "property": "Bader charges", "method": {"name": "r²SCAN, with Bader's analysis of the density", "program": "our DFT code", "known_error": "In our tests on over 100 crystals, our DFT code's and VASP's mean charges of an element differed by 0.01 e in the median, and by about 0.3 e at most, in perchlorates, where our DFT code's match a calculation with all the electrons."}, "notes": ["A Bader charge is not an oxidation state: in a salt it's usually smaller, and in an alloy it also counts how the atoms share the space.", "Our own script averages the atoms' charges, and gives any maximum of the density on a bond between two like atoms of a non-metal or metalloid to those atoms.", "Electrons between the atoms, as in an electride, count as an atom's unless the density has a maximum there.", "The values leave out spin–orbit coupling.", "The remaining notes are on the crystal's structure and ground state.", "r²SCAN puts the magnetic metals Cr, Fe and Co too low in energy beside many of their compounds, so one that has been made can seem unstable, most of all where that element is among its competing phases.", "r²SCAN can give a metal moments that are too large, or that the real one lacks, and can choose the wrong order."], "values": {"mean_charges_e": {"Co": 0.22, "Pt": -1.02, "Zn": 0.4}, "mean_basin_volumes_Å3": {"Co": 11.8, "Pt": 19.2, "Zn": 11.1}}, "structure": {"cell": {"a": 3.845, "c": 3.601}, "sites": [["Co", "1a", 0, 0, 0], ["Pt", "1c", 0.5, 0.5, 0], ["Zn", "2e", 0, 0.5, 0.5]], "relaxed_in": "r²SCAN", "starting_structure": "a calculated one from the Alexandria database"}, "ground_state": {"method": "r²SCAN", "program": "our DFT code", "energy_above_hull_meV_per_atom": 74, "magnetic_order": "antiferromagnetic"}, "notes_on_the_results": {"notes": ["The remaining notes are on the crystal's structure and ground state.", "Another structure of this formula, one built by analogy with a form of RhPtZn₂, in space group Fm-3m, lies 13 meV per atom below the crystal."]}, "run_times": {"this_property": ["Our DFT code, r²SCAN single point with Bader charges (8 atoms, 1,872 k-points, spin-polarised): 43 s on 16 vCPUs (Intel Xeon)."]}}